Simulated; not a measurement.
{"formula": "Li4SrP2", "space_group": "R-3m", "property": "point defect", "of": {"defect": "V on Li's site", "site": ["Li", "6c", 0, 0, 0.1377]}, "method": {"name": "HSE06 supercell at one k-point, with the atoms held where r²SCAN left them after a search in PBEsol, and corrected for its size", "program": "VASP 6.6.1, with our DFT code for the band gap and the permittivities, and pydefect 0.10.1 for the correction", "known_error": "Twelve levels of V to Ni in five semiconductors, none an oxide or halide, lay 0.2 eV too near the valence band on average and up to 0.75."}, "notes": ["Where V has a partly filled d or f shell, its levels are less sure, since its structures and spins come from semilocal functionals, and a hybrid too can misplace such a shell.", "Only the nearest neighbours are listed, so longer bonds may be left out.", "The remaining notes are on the crystal's structure and ground state.", "The gap in r²SCAN is typically 20 to 30% too narrow, by our tests."], "caution": "Some of these results are doubtful; see the notes after them.", "structure": {"cell": {"a": 4.284, "c": 23.526}, "sites": [["Li", "6c", 0, 0, 0.1377], ["Li", "6c", 0, 0, 0.4298], ["Sr", "3a", 0, 0, 0], ["P", "6c", 0, 0, 0.2458]], "relaxed_in": "r²SCAN", "starting_structure": "a calculated one from the Materials Project"}, "values": {"host_band_gap_eV": 1.65, "stable_charges": [2, 1, 0, -1], "transition_levels": [{"charges": "+2/+1", "above_valence_band_eV": 0.43, "below_conduction_band_eV": 1.22}, {"charges": "+1/0", "above_valence_band_eV": 1.28, "below_conduction_band_eV": 0.37}, {"charges": "0/-1", "above_valence_band_eV": 1.62, "below_conduction_band_eV": 0.03}]}, "ground_state": {"method": "r²SCAN", "program": "our DFT code", "energy_above_hull_meV_per_atom": 0, "magnetic_order": "none"}, "notes_on_the_results": {"notes": ["Charges from +4 to −2 were calculated, in a supercell of 49 atoms whose images lie 10.2 Å apart. There, at one mean-value k-point, away from Γ, VASP relaxed 37 defect structures with PBEsol, and then, with r²SCAN, the best at each charge that the defect held. A relaxation stops, often at its first step in the second functional, once it is predicted to gain under 4 meV more in the first or 8 meV in the second, and that gain is counted. One that runs out of steps may have up to 50 meV left. The size correction (after Kumagai and Oba) uses a static permittivity of 13.2 to 17.6 by axis. Of two sites it is on the one that is lowest at a charge of +4, by 1.35 eV in PBEsol. Its other charges were started only there, and on another site its levels may differ.", "VASP then ran HSE06 on six of the defect's structures and on the perfect cell, with the atoms held. Those are the states that were stable in r²SCAN or might become so, with any other spin that lay lowest in PBEsol but that neither of the two could hold, and the hybrid hasn't tested any other charge. The valence-band top is the perfect cell's highest level, moved by r²SCAN's step from its k-point to the true top, and the gap of 1.7 eV is HSE06's by our DFT code.", "As the Fermi level rises through the gap, the defect's charge goes from +2 to +1, then 0, then −1. (+2/+1) lies 0.43 eV above the valence-band top and 1.22 eV below the conduction-band bottom. (+1/0) lies 1.28 eV above the valence-band top and 0.37 eV below the conduction-band bottom. (0/−1) lies 1.62 eV above the valence-band top and 0.03 eV below the conduction-band bottom.", "Counting from the valence-band top, the study from r²SCAN's energies, in the same gap, has (+2/+1) at 0.61 eV; (+1/0) at 1.27 eV; (0/−1) at 1.54 eV.", "At a charge of +2, with two unpaired electrons and 92% of the atoms' spin on one V, it has 4 P at 2.40 to 2.51 Å and 6 Li at 2.75 to 2.97 Å, where Li had 4 P at 2.54 to 2.74 Å and 6 Li at 2.66 to 2.82 Å. At a charge of +1, with three unpaired electrons and 93% of the atoms' spin on one V, it has 4 P at 2.41 to 2.65 Å and 6 Li at 2.74 to 2.91 Å, where Li had 4 P at 2.54 to 2.74 Å and 6 Li at 2.66 to 2.82 Å. At a charge of 0, with four unpaired electrons and 89% of the atoms' spin on one V, it has 4 P at 2.46 to 2.76 Å and 6 Li at 2.65 to 2.90 Å, where Li had 4 P at 2.54 to 2.74 Å and 6 Li at 2.66 to 2.82 Å. At a charge of −1, with five unpaired electrons and 84% of the atoms' spin on one V, it has 4 P at 2.52 to 2.77 Å and 6 Li at 2.68 to 2.79 Å, where Li had 4 P at 2.54 to 2.74 Å and 6 Li at 2.66 to 2.82 Å.", "In HSE06 some of the charge is in a band at a charge of −2, so that state is left out.", "The level (0/−1) lies so near the conduction-band bottom that the charge −1 may not be stable."]}, "run_times": {"this_property": ["Our DFT code, r²SCAN single point (7 atoms, 81 k-points): 5 s on 4 vCPUs (AMD EPYC).", "Our DFT code, HSE06 single point with band energies (7 atoms, 196 k-points, bands at 1 k-point): 28 s on 16 vCPUs (Intel Xeon).", "Our DFT code, r²SCAN single point with band energies (7 atoms, 196 k-points, bands at 4 k-points): 3 s on 4 vCPUs (AMD EPYC).", "Our DFT code, r²SCAN DFPT Γ-point phonons, permittivity and Born charges with their ground state (7 atoms, 196 k-points, further k-points of its own for the field's response): 18 s on 16 vCPUs (AMD EPYC).", "pydefect, finite-size charge corrections, 42 runs: 2 to 4 s each on 4 vCPUs, summing to 1.8 min.", "Its runs, timed or not, include those on the perfect crystal, and the semilocal search for the defect's structures."]}}